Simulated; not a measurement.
{"formula": "CaPd4GaSn2", "space_group": "R-3m", "property": "Bader charges", "method": {"name": "r²SCAN, with Bader's analysis of the density", "program": "our DFT code", "known_error": "In our tests on over 100 crystals, our DFT code's and VASP's mean charges of an element differed by 0.01 e in the median, and by about 0.3 e at most, in perchlorates, where our DFT code's match a calculation with all the electrons."}, "notes": ["Sites are numbered by element in the order of the structure's list, and are given only where an element's atoms differ by 0.05 e or more.", "A Bader charge is not an oxidation state: in a salt it's usually smaller, and in an alloy it also counts how the atoms share the space.", "Our own script averages the atoms' charges, and gives any maximum of the density on a bond between two like atoms of a non-metal or metalloid to those atoms.", "Electrons between the atoms, as in an electride, count as an atom's unless the density has a maximum there.", "The values leave out spin–orbit coupling."], "structure": {"cell": {"a": 4.511, "c": 25.833}, "sites": [["Ca", "3a", 0, 0, 0], ["Pd", "6c", 0, 0, 0.1387], ["Pd", "6c", 0, 0, 0.4047], ["Ga", "3b", 0, 0, 0.5], ["Sn", "6c", 0, 0, 0.2482]], "relaxed_in": "r²SCAN", "starting_structure": "a calculated one from the Alexandria database"}, "values": {"mean_charges_e": {"Ca": 1.42, "Pd": -0.69, "Ga": 0.64, "Sn": 0.36}, "charges_of_unlike_sites_e": {"Pd1": -0.46, "Pd2": -0.92}, "mean_basin_volumes_Å3": {"Ca": 14.2, "Pd": 20.7, "Ga": 12.1, "Sn": 21.4}}, "ground_state": {"method": "r²SCAN", "program": "our DFT code", "energy_above_hull_meV_per_atom": 85, "magnetic_order": "none"}, "run_times": {"this_property": ["Our DFT code, r²SCAN single point with Bader charges (8 atoms, 722 k-points): 28 s on 4 vCPUs (AMD EPYC)."]}}